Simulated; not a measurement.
{"formula": "Mg3ZnO4", "space_group": "Pmmm", "property": "Seebeck coefficient against doping and temperature", "of": {"carriers": "holes"}, "method": {"name": "Boltzmann equation at a constant relaxation time, on r²SCAN's bands with spin–orbit coupling", "program": "The DFT code and BoltzTraP2 26.3.1", "known_error": "In our only tests with gaps over 1 eV in r²SCAN, on three oxides and TiCoSb, whose gaps reach 2.2 eV, it fell short of all 14 measured coefficients, typically by a third."}, "notes": ["BoltzTraP2 interpolated the bands from 387 k-points that symmetry leaves distinct, and misses further points near the edges by about 1 meV.", "Each mass is that of one parabolic band with as many holes and the same conductivity or Seebeck coefficient.", "The values without an axis are for grains of all orientations side by side.", "While one sign of carrier conducts, the coefficient depends on how the relaxation time changes with energy, and not on its length. The second set of values has scattering in proportion to the density of states, which in doped crystals missed measurements by more, nearly always falling short, and sometimes had the wrong sign.", "Doping only moves the Fermi level in the static crystal's bands, which is crude at 10²¹ per cm³. Phonon drag and polarons are left out, and whether the crystal can be so doped or so heated isn't calculated.", "The remaining notes are on the crystal's structure and ground state.", "The gap in r²SCAN is typically 20 to 30% too narrow, by our tests."], "caution": "Some of these results are doubtful; see the notes after them.", "values": {"net_doping_per_cm3": [1e+18, 1e+19, 1e+20, 1e+21], "seebeck_coefficient_microvolt_per_K": {"300 K": [640, 442, 250, 96], "600 K": [740, 542, 345, 165], "900 K": [795, 597, 399, 210]}, "seebeck_coefficient_with_scattering_by_density_of_states_microvolt_per_K": {"300 K": [578, 381, 193, 61], "600 K": [680, 482, 287, 117], "900 K": [739, 541, 344, 162]}, "seebeck_coefficient_by_axis_microvolt_per_K": {"a": {"300 K": [609, 411, 217, 62], "600 K": [695, 497, 301, 127], "900 K": [774, 576, 380, 207]}, "b": {"300 K": [647, 449, 257, 103], "600 K": [751, 553, 357, 176], "900 K": [803, 604, 407, 215]}, "c": {"300 K": [639, 441, 248, 85], "600 K": [719, 521, 324, 134], "900 K": [771, 573, 376, 187]}}, "conductivity_over_relaxation_time_1e18_per_ohm_m_s": {"300 K": [0.017, 0.17, 1.6, 15], "600 K": [0.015, 0.15, 1.5, 14], "900 K": [0.014, 0.14, 1.4, 13]}, "conductivity_over_relaxation_time_by_axis_1e18_per_ohm_m_s": {"a": {"300 K": [0.0064, 0.064, 0.6, 3.7], "600 K": [0.0042, 0.042, 0.41, 3.1], "900 K": [0.0033, 0.033, 0.32, 2.8]}, "b": {"300 K": [0.033, 0.33, 3.3, 32], "600 K": [0.032, 0.32, 3.2, 32], "900 K": [0.031, 0.31, 3.1, 31]}, "c": {"300 K": [0.011, 0.11, 1.1, 9.4], "600 K": [0.009, 0.09, 0.89, 7.8], "900 K": [0.0075, 0.075, 0.74, 6.6]}}, "fermi_level_below_the_valence_band_top_eV": {"300 K": [-0.13, -0.07, 0.0, 0.1], "600 K": [-0.31, -0.19, -0.07, 0.08], "900 K": [-0.52, -0.34, -0.16, 0.04]}, "conductivity_mass_in_electron_masses": {"300 K": [1.7, 1.7, 1.7, 1.9], "600 K": [1.9, 1.9, 1.9, 2.0], "900 K": [2.0, 2.0, 2.0, 2.1]}, "seebeck_mass_in_electron_masses": {"300 K": [3.1, 3.1, 3.2, 3.4], "600 K": [3.4, 3.4, 3.4, 3.5], "900 K": [3.4, 3.4, 3.4, 3.5]}, "highest_power_factor_over_relaxation_time_1e10_W_per_m_K2_s": {"300 K": 14, "600 K": 39, "900 K": 59}, "doping_at_that_power_factor_per_cm3": {"300 K": 5e+20, "600 K": 1e+21, "900 K": 1e+21}, "seebeck_coefficient_at_that_power_factor_microvolt_per_K": {"300 K": 130, "600 K": 165, "900 K": 210}, "gap_of_these_bands_eV": 3.76}, "structure": {"cell": {"a": 2.988, "b": 4.219, "c": 5.968}, "sites": [["Mg", "1a", 0, 0, 0], ["Mg", "2t", 0.5, 0.5, 0.2501], ["Zn", "1c", 0, 0, 0.5], ["O", "1e", 0, 0.5, 0], ["O", "1g", 0, 0.5, 0.5], ["O", "2s", 0.5, 0, 0.2447]], "relaxed_in": "r²SCAN", "starting_structure": "a calculated one from the Alexandria database"}, "ground_state": {"method": "r²SCAN", "program": "dft", "energy_above_hull_meV_per_atom": 23, "magnetic_order": "none"}, "notes_on_the_results": {"notes": ["The bands have a gap of 3.76 eV, against a gap of 3.76 eV without spin–orbit coupling.", "Within 0.3 eV of their top, the valence bands have maxima at a point near k = (0.17, 0.5, 0.5) (2 valleys). Here k is in the reciprocal axes of the conventional cell. Valleys with a barrier of under 15 meV between them count as one.", "The highest power factor is sought among the dopings of 10¹⁷ to 10²¹ per cm³ that give the coefficient the carriers' own sign, and leave the Fermi level within 0.5 eV of the gap. At 600 and 900 K it is still rising at one of those limits."]}, "run_times": {"this_property": ["r²SCAN+SOC single point with band energies, 3 runs (8 atoms, 120 k-points): from 6 s (bands at 71 k-points) to 12 s (bands at 260 k-points) on 16 vCPUs (AMD EPYC), summing to 30 s.", "BoltzTraP2, band interpolation and Boltzmann transport (8 atoms, 5 bands, 387 irreducible k-points): 10 s on 4 vCPUs (AMD EPYC).", "BoltzTraP2, band interpolation and search for valleys (8 atoms, 5 bands, 387 irreducible k-points): 7 s on 4 vCPUs (AMD EPYC).", "Together these used 9.1 vCPU-minutes."]}}